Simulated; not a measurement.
{"formula": "CdPuCl6", "space_group": "C2/m", "property": "Bader charges", "method": {"name": "r²SCAN+rVV10, with Bader's analysis of the density", "program": "our DFT code", "known_error": "In our tests on over 100 crystals, our DFT code's and VASP's mean charges of an element differed by 0.01 e in the median, and by about 0.3 e at most, in perchlorates, where our DFT code's match a calculation with all the electrons."}, "notes": ["A Bader charge is not an oxidation state: in a salt it's usually smaller, and in an alloy it also counts how the atoms share the space.", "Our own script averages the atoms' charges, and gives any maximum of the density on a bond between two like atoms of a non-metal or metalloid to those atoms.", "The values leave out spin–orbit coupling.", "The remaining notes are on the crystal's structure and ground state.", "A partly filled 5f shell has several states in r²SCAN, and a calculation can end in one that is up to 0.1 eV per atom above the lowest, with another gap and another ranking of the magnetic orders.", "r²SCAN puts the filled 5f levels of plutonium too high and the empty ones too low, so the real gap may be much wider than r²SCAN's, as it was by 1.5 to 2 eV in our tests of three dioxides.", "r²SCAN+rVV10 can choose the wrong magnetic order, or give one to a crystal that really has none."], "caution": "The crystal's structure or ground state is in some doubt; see the notes after the results.", "values": {"mean_charges_e": {"Cd": 1.24, "Pu": 2.27, "Cl": -0.59}, "mean_basin_volumes_Å3": {"Cd": 15.7, "Pu": 18.0, "Cl": 30.8}}, "structure": {"cell": {"a": 6.504, "b": 10.872, "c": 6.504, "beta": 107.42}, "sites": [["Cd", "2a", 0, 0, 0], ["Pu", "2d", 0, 0.5, 0.5], ["Cl", "4i", 0.2521, 0, 0.7441], ["Cl", "8j", 0.2499, 0.3373, 0.7527]], "relaxed_in": "r²SCAN+rVV10", "starting_structure": "a calculated one from the Alexandria database"}, "ground_state": {"method": "r²SCAN+rVV10", "program": "our DFT code", "energy_above_hull_meV_per_atom": 47, "magnetic_order": "ferromagnetic", "kind_of_order_is_decided_in_this_method": false}, "notes_on_the_results": {"notes": ["The remaining notes are on the crystal's structure and ground state.", "The ground state's moments on plutonium are the spins alone, without the orbital moments that spin–orbit coupling brings. The real moments on plutonium, and their order, may be quite different, or they may vanish.", "The magnetic order is undecided, since the lowest states are too close to rank with confidence."]}, "run_times": {"this_property": ["Our DFT code, r²SCAN+rVV10 single point with Bader charges (8 atoms, 192 k-points, spin-polarised): 47 s on 16 vCPUs (Intel Xeon)."]}}